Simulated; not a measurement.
{"formula": "CsRbAuF6", "space_group": "Cm", "property": "orbital make-up of the electronic states", "method": {"name": "r²SCAN, with Löwdin's projections of the states", "program": "our DFT code", "known_error": "In our tests on 61 crystals, our DFT code and VASP agreed within 0.05 eV on a centre and 1 point on a share nine times in ten, but another choice of orbitals often changes a share by 10 to 60% of itself, and typically moves a centre by 0.1 eV, or by 0.3 for an early metal's d and 0.7 for a metal's p."}, "notes": ["Our DFT code projects the states on free atoms' orbitals, made orthogonal by Löwdin's method, and our own script averages over energy, so counts and shares are approximate.", "A shell's centre is the mean energy of the middle 80% of its filled states, over all its element's atoms, and its marks are the means around their 10% and 90% points. Its count includes its share of the bonds, so a formally empty shell has one too.", "What a shell has below the lowest energy that is counted, as in the 2s bands of N, O and F, is left out, so its count can be short.", "Energies are from the valence-band top, and states are counted down to −12 eV, or −17 for Cs 5p and Rb 4p. A shell may have gaps between its marks, so its centre is a mean and needn't be a level. Weight in a distant band can pull a mark far out, and the centre too.", "The shares of the highest filled and the lowest empty state are means over any states that are degenerate with them. Those within 0.3 eV can differ, since a flatter band nearby can outweigh that state.", "The rest of the states lies in shells that aren't named, such as most elements' outer s, or in no orbital, as between the atoms. Most metals' empty p shells aren't projected on, so their neighbours' counts and shares take in part of that weight.", "The empty d shell of Cs isn't projected on, so the other atoms' shares take in part of that weight.", "These states are calculated without spin–orbit coupling, which would split Au 5d, Cs 5p and Rb 4p.", "The remaining notes are on the crystal's structure and ground state.", "r²SCAN can choose the wrong magnetic order, or give one to a crystal that really has none."], "caution": "The crystal's structure or ground state is in some doubt; see the notes after the results.", "structure": {"cell": {"a": 10.976, "b": 6.035, "c": 4.908, "beta": 89.87}, "sites": [["Cs", "2a", 0, 0, 0], ["Rb", "2a", 0.344, 0, 0.5746], ["Au", "2a", 0.6712, 0, 0.2918], ["F", "2a", 0.497, 0, 0.0806], ["F", "2a", 0.8409, 0, 0.5132], ["F", "4b", 0.1006, 0.2684, 0.5169], ["F", "4b", 0.2435, 0.2665, 0.0711]], "relaxed_in": "r²SCAN", "starting_structure": "a calculated one from the Alexandria database"}, "values": {"filled_shells": {"Cs 5p": {"electrons_per_atom": 5.9, "centre_eV": -5.57, "lower_mark_eV": -6.3, "upper_mark_eV": -4.1}, "Rb 4p": {"electrons_per_atom": 6.0, "centre_eV": -8.56, "lower_mark_eV": -8.6, "upper_mark_eV": -8.4}, "Au 5d": {"electrons_per_atom": 8.3, "centre_eV": -4.83, "lower_mark_eV": -7.2, "upper_mark_eV": -1.3}, "F 2p": {"electrons_per_atom": 5.6, "centre_eV": -3.16, "lower_mark_eV": -6.1, "upper_mark_eV": -1.7}}, "shares_within_0.3_eV_of_the_valence_band_top_percent": {"F 2p": 58, "Au 5d": 38, "the rest": 4}, "shares_within_0.3_eV_of_the_conduction_band_bottom_percent": {"F 2p": 52, "Au 5d": 44, "the rest": 4}, "shares_of_the_highest_filled_state_percent": {"F 2p": 58, "Au 5d": 38, "the rest": 4}, "shares_of_the_lowest_empty_state_percent": {"F 2p": 50, "Au 5d": 45, "the rest": 5}}, "ground_state": {"method": "r²SCAN", "program": "our DFT code", "energy_above_hull_meV_per_atom": 6, "magnetic_order": "antiferromagnetic"}, "notes_on_the_results": {"notes": ["The highest energy at which Cs 5p holds most of the states is −5.46 eV, with no empty range between that and the next filled states. The highest energy at which Rb 4p holds most of the states is −8.46 eV, and the next band begins 0.90 eV above that.", "The remaining notes are on the crystal's structure and ground state.", "Without a U, the gap in r²SCAN of a compound with moments on an open d shell can be several times too narrow."]}, "run_times": {"this_property": ["Our DFT code, r²SCAN single point with density of states (18 atoms, 5×5×5 k-mesh, 11×11×11 k-mesh for the density of states, spin-polarised): 2.5 min on 16 vCPUs (AMD EPYC)."]}}